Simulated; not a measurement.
{"formula": "Ba2EuSbO6", "space_group": "Fm-3m", "property": "magnetic ordering temperature, exchange couplings and magnons", "method": {"name": "r²SCAN+U (U = 5.4 eV on Eu) linear response, with a classical Monte Carlo", "program": "The DFT code and UppASD 6.0.2", "known_error": "Our tests had too few crystals with such spins to give its error."}, "notes": ["These values belong to the calculated collinear order, which may well not be the real one, and another order would have others.", "The spins are turned slightly, with all the electrons free to relax, and the energy is mapped on E = −Σ J e·e over pairs of unit vectors, so a positive J favours parallel spins.", "The response is on a k-mesh of 125 points, with 112 empty bands and a smearing of 0.05 eV.", "The Curie–Weiss temperature is much rougher than an ordering temperature, and can have the wrong sign where couplings compete.", "With the same couplings, quantum spins S would have mean-field and Curie–Weiss temperatures (S + 1)/S times as large as these classical ones.", "The model leaves out the spins' dipolar energy, which matters where they order at a few kelvin.", "With a U the couplings and magnons may still be too strong. Classical spins order too low, which can hide that in the temperature.", "The values leave out spin–orbit coupling.", "The remaining notes are on the crystal's structure and ground state.", "r²SCAN puts Eu's filled 4f levels too high, which narrows the gap of a compound of divalent Eu or closes it, and its volume can be 5% too small. It also binds trivalent Eu too weakly, by about 0.6 eV for each Eu atom beyond its usual error, in our test against measurement.", "Beside the open 4f shell of trivalent Ce, Eu or Yb, the gap in r²SCAN usually opens at the 4f levels, and was 4 to 8 times too narrow in our tests on five oxides.", "r²SCAN can choose the wrong magnetic order, or give one to a crystal that really has none."], "caution": "Some of these results are doubtful; see the notes after them.", "values": {"curie_temperature_K": null}, "structure": {"cell": {"a": 8.514}, "sites": [["Ba", "8c", 0.25, 0.25, 0.25], ["Eu", "4a", 0, 0, 0], ["Sb", "4b", 0.5, 0.5, 0.5], ["O", "24e", 0.2663, 0, 0]], "relaxed_in": "r²SCAN", "starting_structure": "a measured one from the Crystallography Open Database"}, "ground_state": {"method": "r²SCAN", "program": "dft", "energy_above_hull_meV_per_atom": 0, "magnetic_order": "ferromagnetic", "kind_of_order_is_decided_in_this_method": false}, "notes_on_the_results": {"notes": ["None of the figures below is given as a value, since its Eu has the moment of the trivalent ion, whose real orbital moment cancels its spin, so that the real crystal may lack the model's spins on Eu.", "In this calculation it is an insulator. Its spins are Eu 6.00 μB, with what they induce around them.", "The chief couplings in meV, each with the first atom's number of such neighbours: Eu–Eu −0.03 (12 at 6.02 Å).", "All of one atom's couplings add up to: Eu −0.38 meV. The model fades them out between 7 and 14 Å, and each sum is of the faded ones, though the chief couplings are given whole.", "Cooled in UppASD, the model ends in another collinear order, 0.25 meV per spin below this order. In that state the Eu–Eu pairs at 6.02 Å that are parallel in this order have a mean cosine of −0.33, and the Eu–Eu pairs at 8.51 Å that are parallel in this order have a mean cosine of +0.33.", "In a classical Monte Carlo (UppASD) the cooled state orders at 0.17 K, against 0.48 K in mean field. That state isn't the collinear order that was calculated. Couplings from small turns may not hold so far from the calculated order, so they suggest only that turning some spins would lower it. The Curie–Weiss temperature is −1.5 K.", "In our tests this response put near neighbours' couplings up to about 4 meV too far in favour of the order that it started from. With couplings as weak as these, that can decide whether the order is stable, and raise its temperature and its magnons' energies and speeds.", "The remaining notes are on the crystal's structure and ground state.", "Its Eu has a moment of about 6 μB, which marks it as trivalent, or nearly so. The real trivalent ion has no moment in its ground state, since its orbital moment, which is left out here, cancels its spin. r²SCAN also puts its one empty majority-spin 4f level at or just above the Fermi level, which closes any real gap or makes it far too narrow.", "The magnetic order is undecided, since the lowest states are too close to rank with confidence.", "The gap depends on the order: in r²SCAN and on the same k-points, another state, with opposed spins and no net moment, has a gap that is 0.15 eV wider.", "A distortion to a lower symmetry strains the crystal by up to 0.3%, which is averaged out in the structure that is given."]}, "run_times": {"this_property": ["r²SCAN+U single point (10 atoms, 98 k-points, spin-polarised, light settings): 9 s on 4 vCPUs (AMD EPYC).", "r²SCAN+U single point with exchange couplings (10 atoms, 5×5×5 k-mesh, spin-polarised): 64 s on 16 vCPUs (AMD EPYC).", "UppASD, classical Heisenberg Monte Carlo temperature scan with the model's ground state (1 spin and 39 couplings per cell, supercells of some thousands of spins): 43 s on 16 vCPUs (AMD EPYC).", "Together these used 29 vCPU-minutes."]}}